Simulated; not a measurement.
{"property": "adsorption energy", "adsorbate": "CO", "adsorbate_name": "carbon monoxide", "adsorbate_formula": "CO", "surface": "bare RuAl(110)", "series": ["Adsorption of light diatomic gases on bare RuAl(110), changing the molecule", "Adsorption of CO on bare silicides and aluminides, changing the compound"], "definition": "The energy of the slab with one adsorbate, less those of the relaxed clean slab and the free adsorbate, so that a negative one means binding. It has no zero-point, thermal or spin–orbit term.", "method": "Plane-wave PAW DFT, with a dipole correction and Gaussian smearing of 0.2 eV, extrapolated to none. r²SCAN+rVV10 relaxed the slabs at a cutoff of 570 eV with a shifted 2×2 mesh, and their energies are single points with a Γ-centred 3×3 mesh. rev-vdW-DF2, vdW-DF2 and RPBE each relaxed the lowest structure and its references again, with no search of its own (so a looser form may be lower in it) and with the slab scaled to its own lattice, at 510 eV (570 for vdW-DF2). The free adsorbate is in a box, at Γ with 0.01 eV of smearing. The DFT code's cutoffs are the middle of a smooth edge, and its single points have its search for lower electronic states. The slab's runs have no spin, though r²SCAN+rVV10 would lower the clean one's free energy at this smearing by 0.04 eV by making it magnetic, which is probably an artefact.", "slab": "The slab was cut from the bulk crystal, with 4 atomic layers. The lowest 2 are held at the bulk's places. Its cell has 32 Ru and 32 Al, and one adsorbate on one side, which is 1.00 per nm².", "search": "The learned potential PET-MAD with D3 and another learned potential proposed poses from 208 starts and 24 further moves. DFT took a few steps in 10 trials, and went on to relax 4. The search was for the whole molecule, and didn't look for its reactions, whose products may lie much lower. Starts were put in contact, so a barrier may lie between the gas and a structure here.", "known_errors": "Against 21 measured energies of atoms, CH₃, CO and NO on late transition metals, most at a higher coverage than ours, r²SCAN+rVV10 failed our check. It missed them by 0.55 eV on average (23% of their mean), always binding too strongly, and changes between like cases by 0.14 eV (38%). The other methods' errors in the energies were 20% in rev-vdW-DF2, 8% in vdW-DF2 and 8% in RPBE. For CO and NO alone r²SCAN+rVV10's error was 51%, and it put CO on another site on 4 of 5 metals where it is measured on top. Against the RPA on its own structures, on Cu, Ru, Mo and TiN, r²SCAN+rVV10 bound molecules more strongly by 0.42 eV on average (44%, in 38 cases), and atoms and radicals by 0.45 eV (12%, in 17). rev-vdW-DF2 did so by 21% and 13%. In 70 random cases, two searches that were at least as thorough as this one differed by over 0.05 eV in five (by up to 1.2 eV, or about 50%), and in a sixth only one of them found a minimum with the molecule whole. So a lower structure is missed in a few per cent or more. In 25 cases, 1.3 to 2 times the area moved the energy by 0.02 eV on average (1%), and 0.19 at most. On ten metallic faces two more held layers moved CO's and O's energies by 0.06 eV on average (2%), and by 0.13 at most.", "adsorption_energy_eV": {"r²SCAN+rVV10": -2.41, "rev-vdW-DF2": -2.26, "vdW-DF2": -1.73, "RPBE": -1.92}, "agreement": "The 4 functionals agree on the sign. They span 0.68 eV, or 28% of r²SCAN+rVV10's value.", "log10_of_the_desorption_rate_per_s": {"about": "Only an estimate, which takes the binding energy for the barrier. Its prefactor of 1e15 per second is assumed, and could be off by two or three powers of ten. Each 0.1 eV of error in the energy is about another, and r²SCAN+rVV10 mostly binds too strongly, so the true rate is probably higher, and may lie outside the range. A reaction may come first.", "150 °C": {"r²SCAN+rVV10": -14, "range_over_the_functionals": [-14, -6]}, "300 °C": {"r²SCAN+rVV10": -6, "range_over_the_functionals": [-6, 0]}}, "in_r²SCAN+rVV10": {"geometry": {"about": "A bond here is a distance within 0.4 Å of the sum of two covalent radii, or 0.3 Å with H.", "binding": "Its C is bonded to 1 Ru of the surface.", "bonds_to_the_surface": {"adsorbate C to surface Ru": {"ang": [1.87], "bond_index_ICOBI": [0.99]}}, "height_of_its_lowest_C_over_the_outermost_Al_and_Ru_ang": 2.01, "its_most_changed_bonds_free_and_adsorbed_ang": {"C–O": [[1.126, 1.152]]}, "largest_move_in_the_slab_but_for_H_ang": {"Ru": 0.14}, "shortest_distance_to_its_periodic_images_ang": 10.31}, "parts_of_the_energy_eV": {"straining_the_slab": 0.08, "straining_the_adsorbate": 0.04, "joining_the_two_in_those_shapes": -2.53}, "rVV10's_term_within_the_whole_eV": -0.13, "bader_charges_e": {"net_on_the_adsorbate's_atoms": -0.28, "at_its_closest_bonds_before_and_after": {"adsorbate C": [1.21, 0.91], "surface Ru": [-1.84, -1.55]}}, "dipole_of_the_free_adsorbate_debye": 0.18, "work_function_clean_and_covered_eV": [4.82, 5.12], "d_band_centre_of_the_clean_site_from_the_fermi_level_eV": {"Ru": -0.92}, "vibrations": {"about": "Harmonic and unscaled. The slab is fixed. Modes against the surface are rough, and those under 100 cm⁻¹ aren't listed.", "free_per_cm": [2196], "adsorbed_per_cm": [2004, 445, 443, 401], "change_of_zero_point_energy_on_adsorption_eV": 0.07}, "other_relaxed_structures": [{"binding": "Its C is bonded to 2 Ru of the surface.", "closest_bonds": ["adsorbate C to surface Ru, 2.01 Å", "adsorbate C to surface Ru, 2.01 Å"], "energy_from_the_same_zero_eV": -2.33}], "structure": {"about": "In Å, from the slab's nearest atom, with z along the outward normal.", "cell_ang": [[11.907, 0.0, 0.0], [-5.954, 8.42, 0.0], [0.0, 0.0, 23.0]], "adsorbate": ["C 0.00 0.00 1.87", "O 0.00 0.00 3.02"], "nearest_atoms_of_the_slab": ["Ru 0.00 0.00 0.00", "Al -1.49 -2.09 -0.13", "Al 1.49 -2.10 -0.13", "Al -1.49 2.10 -0.13", "Al 1.49 2.09 -0.13", "Ru -3.01 0.00 -0.15", "Ru 3.01 0.00 -0.15", "Al -1.49 0.00 -2.24", "Al 1.49 0.00 -2.24", "Ru 0.00 -2.10 -2.22"]}}, "as_the_other_functionals_relaxed_it": {"rev-vdW-DF2": {"lattice_longer_by_percent": 0.5, "bond_from_its_C_to_Ru_ang": 1.88}, "vdW-DF2": {"lattice_longer_by_percent": 2.7, "bond_from_its_C_to_Ru_ang": 1.92}, "RPBE": {"lattice_longer_by_percent": 1.5, "bond_from_its_C_to_Ru_ang": 1.89}}, "orbital_levels_from_the_vacuum_eV": {"about": "An empty level within 1.2 eV of the vacuum is left out.", "r²SCAN+rVV10": {"free_adsorbate": {"highest_filled": -9.43, "lowest_empty": -1.61}}}, "runs_below": "They are those on the slab with its adsorbate, and any that ran out of memory. The references' had like inputs, and are left out with their warnings. The first steps were stopped after six on purpose, which the DFT code can call a failure.", "run_times": ["relaxations with a learned potential, and not DFT (66 atoms): 18 s on one shared H100.", "search for poses with the learned potential PET-MAD-S 1.6.0 and D3 (66 atoms): 654 s on 16 vCPUs (AMD EPYC).", "r²SCAN+rVV10 first steps from several poses in the DFT code, 3 runs (66 atoms): 227 to 480 s each on 8 vCPUs (AMD EPYC).", "r²SCAN+rVV10 relaxation, 2 runs (66 atoms): 129 to 211 s each on 8 vCPUs (AMD EPYC).", "r²SCAN+rVV10 forces at displaced structures, for vibrations, in the DFT code (66 atoms): 451 s on 8 vCPUs (AMD EPYC).", "r²SCAN+rVV10 single point, 2 runs (66 atoms): 271 to 533 s each on 8 vCPUs (AMD EPYC).", "rev-vdW-DF2 relaxation (66 atoms): 106 s on 8 vCPUs (AMD EPYC).", "rev-vdW-DF2 single point (66 atoms): 64 s on 8 vCPUs (AMD EPYC).", "vdW-DF2 relaxation (66 atoms): 95 s on 8 vCPUs (AMD EPYC).", "vdW-DF2 single point (66 atoms): 86 s on 8 vCPUs (AMD EPYC).", "RPBE relaxation (66 atoms): 45 s on 8 vCPUs (AMD EPYC).", "RPBE single point (66 atoms): 59 s on 8 vCPUs (AMD EPYC)."]}